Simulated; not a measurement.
{"formula": "SrCa3Ag4", "space_group": "P4/mmm", "property": "plasma frequency and Fermi velocity", "method": {"name": "r²SCAN", "program": "The DFT code and BoltzTraP2 26.3.1", "known_error": "In our tests on 28 metals, its plasma frequencies missed the measured ones by 13% in the median and were mostly too high, most of all in the magnets Fe and FeSn, at 1.7 and 2.6 times the measured."}, "notes": ["BoltzTraP2 interpolated the bands from 655 irreducible k-points. The sums over the Fermi surface are at 300 K, without spin–orbit coupling. The plasma frequency is Drude's, unscreened. All electrons are taken to have one mean free path λ, which isn't calculated. Correlations that make electrons heavier are left out."], "structure": {"cell": {"a": 5.314, "c": 7.417}, "sites": [["Sr", "1a", 0, 0, 0], ["Ca", "1b", 0, 0, 0.5], ["Ca", "1c", 0.5, 0.5, 0], ["Ca", "1d", 0.5, 0.5, 0.5], ["Ag", "4i", 0, 0.5, 0.2663]], "relaxed_in": "r²SCAN", "starting_structure": "a calculated one from the Alexandria database"}, "values": {"plasma_frequency_eV": 5.55, "rms_fermi_velocity_1e5_m_per_s": 6.43, "resistivity_times_mean_free_path_1e-16_ohm_m2": 11.3, "lowest_plasma_frequency_eV": 5.41, "highest_plasma_frequency_eV": 5.61, "resistivity_times_mean_free_path_along_best_axis_1e-16_ohm_m2": 11.1, "resistivity_times_mean_free_path_along_worst_axis_1e-16_ohm_m2": 11.7}, "ground_state": {"method": "r²SCAN", "program": "dft", "energy_above_hull_meV_per_atom": 45, "magnetic_order": "none"}, "notes_on_the_results": {"notes": ["The plasma frequency is 5.61 eV in the ab plane and 5.41 along c, with a root mean square of 5.55. On their own k-mesh, these sums have 0.74 states per eV and atom at the Fermi level.", "The resistivity times λ is 11.1 × 10⁻¹⁶ Ω m² in the ab plane and 11.7 along c, with a harmonic mean of 11.3.", "The remaining notes are on the crystal's structure and ground state.", "Another structure of this formula, one from the Materials Project in space group Pmm2, lies 34 meV per atom below the crystal."]}, "run_times": {"this_property": ["r²SCAN single point with band energies, 2 runs (8 atoms, 216 k-points): 16 s (bands at 48 k-points) and 16 s (bands at 105 k-points) on 4 vCPUs (Intel Xeon).", "r²SCAN single point with band energies, 5 runs (8 atoms, 216 k-points): from 13 s to 20 s (both of those: bands at 320 k-points) on 16 vCPUs (AMD EPYC), summing to 81 s.", "BoltzTraP2, band interpolation and Boltzmann transport, 4 runs (8 atoms, 5 bands): from 7 s (48 irreducible k-points) to 9 s (655 irreducible k-points) on 4 vCPUs (Intel Xeon), summing to 32 s.", "Together these used 26 vCPU-minutes."]}}